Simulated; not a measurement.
{"formula": "Na3IrO4", "space_group": "Cmmm", "property": "phonon spectrum", "method": {"name": "harmonic phonons by finite displacements in r²SCAN", "program": "The DFT code for the forces and phonopy 4.13 for the interpolation, with our own scripts for the force constants and sums", "known_error": "In our tests of r²SCAN on magnetic insulators, mostly with a U, the highest optical frequency at Γ, without any longitudinal shift, was typically 1% from the measured one and at worst 35% (17 crystals), and the entropy, which lacks the spins' part, up to 22% too low (4)."}, "notes": ["The force constants are from frozen waves at 8 distinct wavevectors, on a superlattice that is at least 12 Å across.", "The LO–TO splitting is from Born charges and ε∞ found by perturbation theory with PBEsol+U, on the crystal as relaxed in PBEsol+U, with a U of 2.5 eV on Ir, so the longitudinal modes and the highest frequency are less sure than the rest.", "The optical frequencies at Γ are without the shift of the longitudinal modes.", "The sums over the modes are given whether or not the crystal survives to each temperature, and leave out anharmonicity, thermal expansion and the spins' part.", "An instability between the calculated wavevectors could be missed, as could a weak one to a uniform strain.", "The Debye temperature is that of a Debye spectrum with the same mean frequency, and can lie far from the usual one, which rests on the sound waves.", "The dispersion's lines are in the reciprocal axes of the conventional cell, and run from Γ up to the wave that doubles the primitive cell. A point with * is interpolated, which is least sure for the lowest branches, and can make a real mode imaginary. At ζ = 0 the longitudinal modes have their shift for that direction.", "Wavevectors q are in the reciprocal axes of the conventional cell. After ≡ comes the shortest equivalent one.", "The values leave out spin–orbit coupling.", "The remaining notes are on the crystal's structure and ground state.", "The magnetic orders were compared without spin–orbit coupling, which is strong on Ir, and can change which is lowest.", "r²SCAN can choose the wrong magnetic order, or give one to a crystal that really has none."], "caution": "The crystal's structure or ground state is in some doubt; see the notes after the results.", "structure": {"cell": {"a": 6.399, "b": 9.073, "c": 3.183}, "sites": [["Na", "2a", 0, 0, 0], ["Na", "4f", 0.25, 0.25, 0.5], ["Ir", "2b", 0.5, 0, 0], ["O", "4h", 0.2958, 0, 0.5], ["O", "4i", 0, 0.2903, 0]], "relaxed_in": "r²SCAN", "starting_structure": "a calculated one, made by putting other elements into a structure from the Materials Project or the Crystallography Open Database and relaxing it with the learned potential PET-OMat"}, "values": {"has_imaginary_modes": false, "highest_frequency_cm-1": 686, "optical_frequencies_at_gamma_cm-1": [82, 132, 166, 185, 189, 234, 257, 290, 307, 310, 348, 381, 396, 446, 460, 464, 492, 494, 505, 610, 674], "highest_longitudinal_frequency_at_gamma_cm-1": 686, "frequencies_at_zone_boundary_cm-1": {"q = (1/2, 1/2, 0)": [58, 68, 94, 110, 130, 193, 198, 204, 220, 221, 283, 288, 339, 368, 372, 399, 457, 460, 463, 494, 503, 519, 659, 671], "q = (1, 0, 0) ≡ (0, 1, 0)": [81, 92, 92, 120, 133, 134, 164, 184, 234, 240, 266, 329, 340, 349, 389, 410, 450, 451, 459, 494, 510, 524, 659, 676], "q = (1, 0, 1/2)": [85, 137, 145, 158, 173, 199, 231, 253, 259, 261, 286, 317, 320, 323, 377, 433, 434, 449, 450, 464, 512, 522, 603, 656], "q = (0, 0, 1/2)": [96, 153, 153, 177, 197, 208, 215, 231, 259, 263, 289, 290, 327, 362, 396, 430, 432, 433, 440, 470, 520, 539, 570, 655], "q = (1/2, 1/2, 1/2)": [97, 138, 161, 164, 171, 222, 233, 245, 255, 261, 275, 295, 343, 364, 368, 432, 439, 444, 444, 468, 504, 522, 592, 654]}, "dispersion_cm-1": {"(ζ, 0, 0)": {"ζ = 0": [0, 0, 0, 82, 132, 183, 185, 201, 234, 257, 298, 307, 310, 348, 381, 424, 447, 460, 464, 492, 494, 552, 610, 674], "ζ = 1/4*": [39, 44, 57, 87, 131, 190, 193, 206, 222, 243, 294, 298, 319, 357, 377, 424, 448, 459, 462, 494, 496, 552, 614, 672], "ζ = 1/2*": [67, 76, 93, 96, 130, 193, 196, 205, 205, 234, 272, 303, 330, 366, 373, 423, 449, 457, 458, 497, 498, 549, 629, 671], "ζ = 3/4*": [78, 86, 99, 115, 132, 158, 173, 187, 224, 250, 258, 317, 337, 355, 385, 417, 449, 454, 458, 496, 502, 537, 649, 674], "ζ = 1": [81, 92, 92, 120, 133, 134, 164, 184, 234, 240, 266, 329, 340, 349, 389, 410, 450, 451, 459, 494, 510, 524, 659, 676]}, "(0, ζ, 0)": {"ζ = 0": [0, 0, 0, 120, 132, 166, 185, 189, 234, 263, 290, 310, 329, 348, 381, 395, 447, 464, 471, 492, 494, 505, 674, 686], "ζ = 1/4*": [32, 32, 36, 122, 132, 161, 182, 186, 234, 263, 282, 319, 328, 348, 383, 395, 449, 464, 468, 493, 495, 506, 674, 685], "ζ = 1/2*": [58, 60, 67, 126, 132, 147, 175, 183, 234, 264, 265, 327, 332, 347, 386, 398, 452, 461, 462, 493, 502, 507, 671, 683], "ζ = 3/4*": [75, 81, 87, 130, 130, 133, 167, 183, 234, 247, 266, 328, 339, 348, 389, 406, 452, 453, 460, 494, 509, 515, 664, 679], "ζ = 1": [81, 92, 92, 120, 133, 134, 164, 184, 234, 240, 266, 329, 340, 349, 389, 410, 450, 451, 459, 494, 510, 524, 659, 676]}, "(0, 0, ζ)": {"ζ = 0": [0, 0, 0, 82, 135, 166, 188, 189, 234, 257, 290, 307, 310, 348, 395, 425, 447, 460, 492, 494, 505, 592, 610, 674], "ζ = 1/8*": [32, 44, 80, 87, 149, 167, 191, 206, 231, 249, 288, 298, 324, 358, 391, 428, 445, 459, 467, 494, 512, 592, 608, 670], "ζ = 1/4*": [83, 86, 98, 157, 171, 177, 199, 229, 232, 245, 283, 285, 353, 367, 374, 430, 433, 442, 461, 499, 501, 583, 599, 663], "ζ = 3/8*": [95, 130, 137, 174, 199, 209, 212, 227, 230, 269, 279, 286, 345, 365, 382, 416, 436, 438, 467, 467, 511, 558, 580, 657], "ζ = 1/2": [96, 153, 153, 177, 197, 208, 215, 231, 259, 263, 289, 290, 327, 362, 396, 430, 432, 433, 440, 470, 520, 539, 570, 655]}}, "density_of_states": {"bin_width_cm-1": 40, "percent_of_modes": [0, 2, 8, 7, 9, 8, 10, 5, 6, 7, 7, 12, 6, 4, 1, 2, 5, 0]}, "mean_frequency_cm-1": 331, "mean_frequency_by_element_cm-1": {"Na": 224, "Ir": 190, "O": 446}, "debye_temperature_of_the_mean_frequency_K": 634, "widest_gap_cm-1": 0, "zero_point_energy_meV_per_atom": 61.5, "vibrational_free_energy_meV_per_atom": {"50 K": 61, "100 K": 60, "200 K": 51, "298 K": 34, "600 K": -55, "1000 K": -229}, "vibrational_entropy_J_per_K_mol_atoms": {"50 K": 1.2, "100 K": 4.6, "200 K": 12.8, "298 K": 20.0, "600 K": 35.3, "1000 K": 47.6}, "isochoric_heat_capacity_J_per_K_mol_atoms": {"50 K": 2.7, "100 K": 7.9, "200 K": 15.9, "298 K": 19.8, "600 K": 23.4, "1000 K": 24.4}, "isochoric_specific_heat_at_298_K_J_per_g_K": 0.487, "mean_on_site_force_constant_N_per_m": {"Na": 78, "Ir": 637, "O": 203}, "rms_displacement_along_one_axis_at_298_K_Å": {"Na": 0.108, "Ir": 0.059, "O": 0.077}, "rms_displacement_along_one_axis_at_0_K_Å": {"Na": 0.062, "Ir": 0.026, "O": 0.053}, "rms_displacement_by_axis_at_298_K_Å": {"Na": {"a": 0.099, "b": 0.126, "c": 0.096}, "Ir": {"a": 0.063, "b": 0.062, "c": 0.051}, "O": {"a": 0.081, "b": 0.077, "c": 0.073}}}, "ground_state": {"method": "r²SCAN", "program": "dft", "energy_above_hull_meV_per_atom": 18, "magnetic_order": "antiferromagnetic"}, "notes_on_the_results": {"notes": ["The zone's boundary is listed only where a wave doubles the cell. The softest mode there has 73% of its kinetic energy on Ir and 20% on O.", "The spectrum has no gap wider than 6 cm⁻¹.", "The forces are those of its calculated antiferromagnetic order at 0 K.", "The remaining notes are on the crystal's structure and ground state.", "The crystal lies 18 meV per atom above another structure of this formula, one from our own calculations in space group C2/m.", "Without a U, the gap in r²SCAN of a compound with moments on an open d shell can be several times too narrow.", "By the formula's charges, its Ir has four 5d electrons, and in an octahedron spin–orbit coupling usually leaves such an ion with no moment (J = 0). So the real crystal may well have no moments on Ir, and no order of them. In our tests K₂OsBr₆ and Ba₂YIrO₆ kept their moments even with the coupling, though both are really non-magnetic (Warzanowski et al., doi:10.1103/PhysRevB.108.125120, 2023; and Hammerath et al., arXiv:1707.06027, 2017)."]}, "run_times": {"this_property": ["r²SCAN single point (16 atoms, 128 k-points, spin-polarised): 53 s on 4 vCPUs (Intel Xeon).", "r²SCAN single point, 54 runs (spin-polarised): from 9 s (16 atoms, 128 k-points) to 84 s (64 atoms, 32 k-points) on 16 vCPUs, summing to 31 min.", "PBEsol+U single point, 6 runs (16 atoms, spin-polarised): from 14 s (24 k-points, light settings) to 41 s (192 k-points) on 4 vCPUs (Intel Xeon), summing to 2.3 min.", "PBEsol+U search for the lowest filling of the orbitals, 2 runs (16 atoms, 20 k-points, spin-polarised, light settings): 11 to 12 s each on 4 vCPUs (Intel Xeon).", "PBEsol+U relaxation (16 atoms, 120 k-points, spin-polarised, 6 steps): 15 s on 16 vCPUs (Intel Xeon).", "PBEsol+U single point with band energies (16 atoms, 192 k-points, bands at 121 k-points, spin-polarised): 13 s on 16 vCPUs (AMD EPYC).", "PBEsol+U single point with band energies (16 atoms, 192 k-points, bands at 8 k-points, spin-polarised): 39 s on 4 vCPUs (Intel Xeon).", "PBEsol+U DFPT permittivity and Born charges with their ground state (16 atoms, 120 k-points, further k-points of its own for the field's response, spin-polarised): 41 s on 16 vCPUs (Intel Xeon).", "phonopy, phonon spectrum and thermal properties from given force constants (8 atoms): 3 s on 4 vCPUs (AMD EPYC).", "phonopy, phonon density of states from given force constants (8 atoms): 2 s on 4 vCPUs (AMD EPYC).", "phonopy, phonon dispersion from given force constants (8 atoms): 2 s on 4 vCPUs (AMD EPYC).", "Together these used 8.8 vCPU-hours."]}}